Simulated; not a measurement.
{"formula": "BaAgScS3", "space_group": "Pnma", "property": "point defect", "of": {"defect": "S vacancy", "site": ["S", "4c", 0.1073, 0.25, 0.8612]}, "method": {"name": "r²SCAN supercell at one k-point, searched from several starting structures in PBEsol, corrected for its size, and set against HSE06's band edges", "program": "VASP 6.6.1, with our DFT code for the band edges and the permittivity, and pydefect 0.10.1 for the correction", "known_error": "Seven anion vacancies' levels were 0.6 eV from measured ones on average; formation energies were 0.5 eV off for Schottky and Frenkel pairs, nearly all in halides, and a like calculation of neutral oxygen vacancies was 0.8 eV off."}, "notes": ["The remaining notes are on the crystal's structure and ground state.", "r²SCAN puts Cu's and Ag's filled d levels too high, so such a compound's gap is typically 0.6 to 1.1 eV too narrow, and can close."], "caution": "Some of these results are doubtful; see the notes after them.", "structure": {"cell": {"a": 13.721, "b": 4.006, "c": 10.132}, "sites": [["Ag", "4c", 0.0047, 0.25, 0.0959], ["Ba", "4c", 0.2651, 0.25, 0.5464], ["Sc", "4c", 0.4837, 0.25, 0.838], ["S", "4c", 0.1073, 0.25, 0.8612], ["S", "4c", 0.136, 0.25, 0.2666], ["S", "4c", 0.4097, 0.25, 0.0684]], "relaxed_in": "r²SCAN", "starting_structure": "a calculated one from the Open Quantum Materials Database"}, "values": {"host_band_gap_eV": 1.88, "stable_charges": [2, 0], "further_charges_may_be_stable": true, "transition_levels": [{"charges": "+2/0", "above_valence_band_eV": 0.46, "below_conduction_band_eV": 1.43}], "formation_energy_with_fermi_level_at_valence_band_top_eV": {"+2": 0.75, "+1": 1.3, "0": 1.66}, "formation_energy_with_fermi_level_in_mid_gap_eV": 1.66, "growth_for_these_energies": {"favours_the_defect": "most", "chemical_potentials_from_elements_at_0_K_eV": {"S": -0.42}, "in_equilibrium_with": ["the phases into which the crystal would decompose, in its place", "elemental Ag", "solid BaAg₂S₂ from our own calculations", "solid Ba₃Sc₂S₆ from our own calculations", "solid BaAgSc₃S₆ from the Materials Project"]}, "opposite_growth": {"chemical_potentials_from_elements_at_0_K_eV": {"S": -0.08}, "in_equilibrium_with": ["the phases into which the crystal would decompose, in its place", "solid BaAg₂S₂ from our own calculations", "solid Ba₃Sc₂S₆ from our own calculations", "solid BaAgSc₃S₆ from the Materials Project", "solid Ba₂Ag₈S₇ from the Materials Project"], "adds_to_formation_energy_eV": 0.34}, "capture_of_a_carrier": {"charge_before": 2, "captures": "electron", "zero_phonon_line_eV": 1.33, "relaxation_energy_eV": 0.64, "mean_phonon_energy_meV": 18, "huang_rhys_factor": 35.1, "classical_barrier_to_nonradiative_capture_eV": 0.19, "emission_peak_if_radiative_eV": 0.7, "emission_width_at_300_K_eV": 0.44}}, "ground_state": {"method": "r²SCAN", "program": "our DFT code", "energy_above_hull_meV_per_atom": 22, "magnetic_order": "none"}, "notes_on_the_results": {"notes": ["Charges from +2 to 0 were calculated, in a supercell of 72 atoms whose images lie 10.1 Å apart. There, at one mean-value k-point, away from Γ, VASP relaxed eight defect structures with PBEsol, and then, with r²SCAN, the best at each charge that the defect held. A relaxation stops, often at its first step in the second functional, once it is predicted to gain under 4 meV more in the first or 8 meV in the second, and that gain is counted. One that runs out of steps may have up to 50 meV left. The size correction (after Kumagai and Oba) uses a static permittivity of 13 to 20 by axis. Of three sites it is on the one that is lowest at a charge of +2, by 0.22 and 0.46 eV in PBEsol. Its other charges were started only there, and on another site its levels may differ.", "Aligned by the mean electrostatic potential, HSE06's valence-band top lies 0.40 eV below r²SCAN's, and its conduction-band bottom 0.23 eV above r²SCAN's, whose gap is 1.26 eV with the supercell's settings. Unless it is said below, a deep level stays put while those edges move, so its depth changes by that edge's shift.", "The level (+2/0) takes more than one electron at once, but there the charge +1 lies 0.10 eV higher, so near that a negative U isn't shown.", "At a charge of +2, its 3 nearest Ag (at first 2.56 to 2.76 Å away) move about 0.2 Å outwards, and its nearest Sc (at first 2.64 Å away) moves about 0.35 Å outwards. At a charge of 0, its 3 nearest Ag (at first 2.56 to 2.76 Å away) move by up to 0.8 Å inwards, and its nearest Sc (at first 2.64 Å away) moves about 0.25 Å outwards.", "These energies put the crystal 22 meV per atom above its competing phases of other formulas, which is within the functional's error, so it is taken as level with them, which narrows the chemical potentials' range or fixes them.", "At a charge of +2 the defect can capture an electron from the conduction-band bottom, which frees 1.33 eV. The atoms then move, by 6.8 amu^½ Å in mass-weighted distance, and give 0.64 eV to phonons, so the emission peaks at 0.70 eV. Of that relaxation, 0.17 eV is the correction for the cell's size, mostly for the ions' polarisation beyond it. The motion and its forces are only those within the cell. By the forces that set off that motion, the phonons' mean energy is 18 meV, and so the Huang–Rhys factor is 35. That makes the band 0.25 eV wide at half its height in the cold, and 0.44 eV at 300 K. The two states' parabolas cross 0.19 eV up, which is the classical barrier to capture without light. Any error in HSE06's gap passes into these energies. This capture is at the level (+2/+1), 0.55 eV above the valence-band top and 1.33 eV below the conduction-band bottom. That isn't among the levels above, since the state at a charge of +1 misses being stable by 0.10 eV where it comes nearest. In that state, with one unpaired electron and 65% of the atoms' spin on three Ag, two S and one Sc, its 3 nearest Ag (at first 2.56 to 2.76 Å away) move about 0.15 Å inwards, and its nearest Sc (at first 2.64 Å away) moves about 0.25 Å outwards. Stiff modes rule the phonons' mean energy, so the Huang–Rhys factor is a lower bound. In our tests in GaN, this method's emission peaks were 0.15 to 0.9 eV too low.", "No run was made at a negative charge, since the search stops where PBEsol shows no level of the defect's own for more electrons, so such a state isn't ruled out."]}, "run_times": {"this_property": ["Our DFT code, r²SCAN single point (24 atoms, 20 k-points): 15 s on 4 vCPUs (Intel Xeon).", "Our DFT code, HSE06 single point (24 atoms, 32 k-points): 2.3 min on 32 vCPUs (Intel Xeon).", "Our DFT code, r²SCAN single point with band energies (24 atoms, 63 k-points, bands at 4 k-points): 12 s on 16 vCPUs (Intel Xeon).", "Our DFT code, r²SCAN DFPT Γ-point phonons, permittivity and Born charges with their ground state (24 atoms, 48 k-points, further k-points of its own for the field's response): 4.8 min on 16 vCPUs (Intel Xeon).", "pydefect, finite-size charge corrections, 10 runs: 3 to 4 s each on 4 vCPUs (AMD EPYC), summing to 31 s.", "Its runs, timed or not, include those on the perfect crystal, and any on an element, but not those behind its hull of competing phases."]}}